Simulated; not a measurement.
{"formula": "Zr4RhBi2", "space_group": "I4/mcm", "property": "plasma frequency and Fermi velocity", "method": {"name": "r²SCAN", "program": "The DFT code and BoltzTraP2 26.3.1", "known_error": "In our tests on 28 metals, its plasma frequencies missed the measured ones by 13% in the median and were mostly too high, most of all in the magnets Fe and FeSn, at 1.7 and 2.6 times the measured."}, "notes": ["BoltzTraP2 interpolated the bands from 430 irreducible k-points. The sums over the Fermi surface are at 300 K, without spin–orbit coupling. The plasma frequency is Drude's, unscreened. All electrons are taken to have one mean free path λ, which isn't calculated. Correlations that make electrons heavier are left out."], "structure": {"cell": {"a": 11.207, "c": 5.337}, "sites": [["Zr", "16k", 0.0836, 0.202, 0], ["Rh", "4a", 0, 0, 0.25], ["Bi", "8h", 0.1416, 0.6416, 0]], "relaxed_in": "r²SCAN", "starting_structure": "a calculated one, made by putting other elements into a structure from the Materials Project or the Crystallography Open Database and relaxing it with the learned potential PET-OMat"}, "values": {"plasma_frequency_eV": 1.98, "rms_fermi_velocity_1e5_m_per_s": 2.97, "resistivity_times_mean_free_path_1e-16_ohm_m2": 39.1, "lowest_plasma_frequency_eV": 1.46, "highest_plasma_frequency_eV": 2.74, "resistivity_times_mean_free_path_along_best_axis_1e-16_ohm_m2": 18.6, "resistivity_times_mean_free_path_along_worst_axis_1e-16_ohm_m2": 87.3}, "ground_state": {"method": "r²SCAN", "program": "dft", "energy_above_hull_meV_per_atom": 29, "magnetic_order": "none"}, "notes_on_the_results": {"notes": ["The plasma frequency is 1.46 eV in the ab plane and 2.74 along c, with a root mean square of 1.98. On their own k-mesh, these sums have 0.41 states per eV and atom at the Fermi level.", "The resistivity times λ is 87.3 × 10⁻¹⁶ Ω m² in the ab plane and 18.6 along c, with a harmonic mean of 39.1."]}, "run_times": {"this_property": ["r²SCAN single point with band energies, 7 runs (14 atoms, 160 k-points): from 13 s (bands at 42 k-points) to 43 s (bands at 320 k-points) on 16 vCPUs, summing to 3.4 min.", "BoltzTraP2, band interpolation and Boltzmann transport, 4 runs (14 atoms): from 3 s (10 bands, 42 irreducible k-points) to 5 s (11 bands, 430 irreducible k-points) on 4 vCPUs (AMD EPYC), summing to 17 s.", "Together these used 55 vCPU-minutes."]}}